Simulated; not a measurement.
{"formula": "Na2LiGaAs2", "space_group": "Cmce", "property": "surface energy and band edges", "of": {"face": "(1 3 0)", "termination": "Na, with As at 0.90 Å, Na at 1.06 Å, LiGa at 1.74 Å, As at 1.98 Å, Na at 2.17 Å and As at 2.60 Å beneath it as cut"}, "method": {"name": "r²SCAN on a slab, with HSE06 for the band edges that are marked so", "program": "dft", "known_error": "In our tests on ten faces, ionisation energies were on average 0.4 eV off in HSE06 and 0.8 in r²SCAN, and up to 1.1 and 1.7 too low (MgO), and seven faces' affinities 0.3 and 0.4 eV off on average, and up to 0.9 and 1.2; the surface energy is untested."}, "notes": ["The band edges are the crystal's own, and leave out the face's states in the gap.", "The cut isn't flat, but goes round some atoms.", "The slab is bare and stoichiometric. A learned potential (PET-OMat) chose its cut and starting positions, from which r²SCAN relaxed it, with its middle held. A reconstruction may have been missed.", "The remaining notes are on the crystal's structure and ground state.", "The gap in r²SCAN is typically 20 to 30% too narrow, by our tests."], "structure": {"cell": {"a": 12.007, "b": 13.967, "c": 5.879}, "sites": [["Na", "8e", 0.25, 0.1774, 0.25], ["Na", "8f", 0, 0.1758, 0.7204], ["Li", "8d", 0.3805, 0, 0], ["Ga", "8d", 0.1317, 0, 0], ["As", "8e", 0.25, 0.3931, 0.25], ["As", "8f", 0, 0.1065, 0.2176]], "relaxed_in": "r²SCAN", "starting_structure": "a measured one from the Crystallography Open Database", "slab": {"atoms": 120, "thickness_A": 21.7, "surface_cell": {"a": 5.88, "b": 19.32, "gamma": 90.0}}}, "values": {"surface_energy_J_per_m2": 0.45, "ionisation_energy_eV": 3.17, "electron_affinity_eV": 1.84, "ionisation_energy_hse06_eV": 3.36, "electron_affinity_hse06_eV": 1.85, "gap_at_face_eV": 1.16, "empty_surface_states_below_conduction_bottom_eV": 0.17, "tensile_surface_stress_averaged_over_directions_N_per_m": 0.2, "outer_atoms_move_out_from_slab_middle_A": {"Na": -0.14}}, "ground_state": {"method": "r²SCAN", "program": "dft", "energy_above_hull_meV_per_atom": 0, "magnetic_order": "none"}, "notes_on_the_results": {"notes": ["The cut breaks 12.3 Na–As (3.01 to 3.17 Å), 1.8 Ga–As (2.53 Å) and 1.8 Li–As (2.62 Å) bonds per nm², besides 1.8 Li–Ga (2.99 Å) and 1.8 Na–Ga (3.21 Å) contacts, for the two new faces together.", "Another cut of this face gives 0.45 J/m²."]}, "run_times": {"this_property": ["The learned potential PET-OMat, first guess at the structure, which DFT may not use (24 atoms): 12 s on 4 vCPUs (AMD EPYC).", "The learned potential PET-OMat, screening and relaxations of candidate slabs, 3 runs (at most 128 atoms): from 62 s (1 face) to 5.0 min (13 faces) on 16 vCPUs (AMD EPYC), summing to 7.5 min.", "r²SCAN relaxation in a fixed cell, 10 runs (cell with vacuum): from 15 s (48 atoms, 6 k-points, 4 steps) to 2.7 min (120 atoms, 3 k-points, 5 steps) on 16 vCPUs (Intel Xeon), summing to 9.4 min.", "r²SCAN single point, 14 runs (cell with vacuum): from 25 s (48 atoms, 6 k-points) to 3.1 min (120 atoms, 8 k-points) on 16 vCPUs (Intel Xeon), summing to 18 min.", "r²SCAN single point, 4 runs: from 33 s (24 atoms, 32 k-points) to 55 s (48 atoms, 3 k-points, cell with vacuum) on 4 vCPUs (Intel Xeon), summing to 2.9 min.", "r²SCAN single point with band energies, 5 runs (cell with vacuum): from 1.9 min (72 atoms, 8 k-points, bands at 18 k-points) to 12 min (120 atoms, 8 k-points, bands at 13 k-points) on 16 vCPUs (Intel Xeon), summing to 27 min.", "r²SCAN single point with band energies, 2 runs (24 atoms, bands at 1 k-point): 25 s (16 k-points) and 33 s (45 k-points) on 4 vCPUs (Intel Xeon).", "HSE06 single point with band energies (24 atoms, 45 k-points, bands at 2 k-points): 58 s on 32 vCPUs (Intel Xeon).", "HSE06 single point, 5 runs (cell with vacuum): from 2.2 min (48 atoms, 3 k-points) to 7.9 min (72 atoms, 3 k-points) on 16 vCPUs (Intel Xeon), summing to 23 min.", "Together these used 23 vCPU-hours.", "These runs were for 5 cuts of its faces together."]}}